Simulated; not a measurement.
{"formula": "AgGaSiSe4", "space_group": "I-4", "property": "point defect", "of": {"defect": "N on Se's site"}, "method": {"name": "r²SCAN+rVV10 supercell at one k-point, searched from several starting structures in PBEsol, corrected for its size, and set against HSE06's band edges", "program": "VASP 6.6.1, with our DFT code for the band edges and the permittivity, and pydefect 0.10.1 for the correction", "known_error": "Twenty-four acceptors' levels were 0.26 eV from measured ones on average, and mostly too deep; formation energies were 0.5 eV off for Schottky and Frenkel pairs, nearly all in halides, and a like calculation of neutral oxygen vacancies was 0.8 eV off."}, "notes": ["Charges from +1 to −1 were calculated, in a supercell of 56 atoms whose images lie 11.5 Å apart. There, at one mean-value k-point, away from Γ, VASP relaxed ten defect structures with PBEsol, and then, with r²SCAN+rVV10, the best at each charge that the defect held. A relaxation stops, often at its first step in the second functional, once it is predicted to gain under 4 meV more in the first or 8 meV in the second, and that gain is counted. One that runs out of steps may have up to 50 meV left. The size correction (after Kumagai and Oba) uses a static permittivity of 9.3 to 10.0 by axis.", "N₂ is taken as no richer than at 1000 K and 1 bar, and all else is at 0 K.", "The remaining notes are on the crystal's structure and ground state.", "r²SCAN+rVV10 puts Cu's and Ag's filled d levels too high, so such a compound's gap is typically 0.6 to 1.1 eV too narrow, and can close."], "caution": "Some of these results are doubtful; see the notes after them.", "structure": {"cell": {"a": 5.749, "c": 10.253}, "sites": [["Ag", "2a", 0, 0, 0], ["Ga", "2c", 0, 0.5, 0.25], ["Si", "2b", 0, 0, 0.5], ["Se", "8g", 0.2146, 0.2336, 0.6346]], "relaxed_in": "r²SCAN+rVV10", "starting_structure": "a guess, made by putting other elements into a structure that a learned potential had relaxed, and scaling its cell"}, "values": {"host_band_gap_eV": 2.64, "stable_charges": [0, -1], "transition_levels": [{"charges": "0/-1", "above_valence_band_eV": 0.14, "below_conduction_band_eV": 2.5, "kind": "probably a shallow acceptor"}], "formation_energy_with_fermi_level_at_valence_band_top_eV": {"+1": 4.07, "0": 3.38, "-1": 3.52}, "formation_energy_with_fermi_level_in_mid_gap_eV": 2.2, "growth_for_these_energies": {"favours_the_defect": "most", "chemical_potentials_from_elements_at_0_K_eV": {"N": -1.17, "Se": 0.0}, "in_equilibrium_with": ["elemental Se", "solid Si₃N₄ from the Materials Project", "solid AgGaSe₂ from the Materials Project"]}, "unpaired_electrons": {"0": 1, "-1": 0}}, "ground_state": {"method": "r²SCAN+rVV10", "program": "our DFT code", "energy_above_hull_meV_per_atom": 0, "magnetic_order": "none"}, "notes_on_the_results": {"notes": ["Aligned by the mean electrostatic potential, HSE06's valence-band top lies 0.38 eV below r²SCAN+rVV10's, and its conduction-band bottom 0.24 eV above r²SCAN+rVV10's, whose gap is 2.02 eV with the supercell's settings. Unless it is said below, a deep level stays put while those edges move, so its depth changes by that edge's shift.", "At a charge of 0 the hole has a wide orbital made of the band's own states, so that hole's energy is counted from the valence-band top, and moves with it from r²SCAN to HSE06.", "At a charge of −1, it has 1 Si at 1.66 Å, 1 Ga at 1.86 Å and 1 Ag at 2.22 Å, where Se had 1 Si at 2.29 Å, 1 Ga at 2.43 Å and 1 Ag at 2.63 Å, and lies 0.5 Å off the site. At a charge of 0, with one unpaired electron and 41% of the atoms' spin on one N, one Ag and one Se, it has 1 Si at 1.67 Å, 1 Ga at 1.89 Å and 1 Ag at 2.20 Å, where Se had 1 Si at 2.29 Å, 1 Ga at 2.43 Å and 1 Ag at 2.63 Å, and lies 0.6 Å off the site.", "At a charge of +1 it or the atoms near it can rearrange, but the best such structure that was found misses being stable by 0.69 eV where it comes nearest: it has 1 Si at 1.73 Å, 1 Se at 1.94 Å and 1 Ga at 1.96 Å, where Se had 1 Si at 2.29 Å, 1 Ga at 2.43 Å and 1 Ag at 2.63 Å (of which 1 Ag is now 3.64 Å away), and lies 0.8 Å off the site, and one Se atom has moved 1.5 Å towards the defect's site.", "The level (0/−1) is probably shallow, since nearly all of its depth is the correction for the cell's size. Only the nearest neighbours are listed, so longer bonds may be left out. HSE06 often makes so wide a gap too narrow, by a few tenths of an eV or, in the widest, by over 2 eV, so levels may lie further from one edge or both than is given, and one just inside the true gap may be missed. The edges' error also passes into the formation energies of charged states, and of those with a shallow or localised carrier."]}, "run_times": {"this_property": ["Our DFT code, r²SCAN single point, 2 runs (7 atoms): 9 s (4×4×4 k-mesh) and 13 s (245 k-points) on 4 vCPUs (AMD EPYC).", "Our DFT code, r²SCAN single point with band energies, 2 runs (7 atoms, 4×4×4 k-mesh): 8 s (bands at 13 k-points) and 14 s (bands at 63 k-points) on 4 vCPUs (AMD EPYC).", "Our DFT code, HSE06 single point with band energies (7 atoms, 4×4×4 k-mesh, bands at 3 k-points): 2.2 min on 16 vCPUs (Intel Xeon).", "Our DFT code, r²SCAN single point with band energies (7 atoms, 5×5×5 k-mesh, bands at 4 k-points): 14 s on 4 vCPUs (Intel Xeon).", "Our DFT code, r²SCAN DFPT Γ-point phonons, permittivity and Born charges with their ground state (7 atoms, 5×5×5 k-mesh, further k-points of its own for the field's response): 51 s on 16 vCPUs (Intel Xeon).", "pydefect, finite-size charge corrections, 11 runs: 2 s each on 4 vCPUs, summing to 22 s.", "Its runs, timed or not, include those on the perfect crystal, and any on an element, but not those behind its hull of competing phases."]}}